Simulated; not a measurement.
{"formula": "Tl2PbHgBr4", "space_group": "C2/m", "property": "refractive index and optical absorption", "method": {"name": "r²SCAN+rVV10 by independent particles, moved to HSE06's gap, without excitons, local fields, phonons or spin–orbit coupling", "program": "dft", "known_error": "In our tests on 54 crystals with direct gaps over 1.2 eV, it missed the refractive index measured below the gap by 3% on average, while Abbe numbers were about a quarter too high, and absorption near the edge was often only half the measured."}, "notes": ["If p, d or f levels of Tl, Pb and Hg form a band edge, spin–orbit coupling mixes them, which can shrink the spread between polarisations.", "The onsets share the error of HSE06's gap. In our tests on ten halides of Tl or Pb, HSE06 without spin–orbit coupling missed the measured gap by 0.3 eV on average, either way.", "If this is a halide perovskite, its gap with the coupling is far too narrow: in our tests by 0.5 eV with germanium, and in static cubic cells by 1.1 to 2.1 with tin and 1.5 with lead.", "Coordinates of k are in the reciprocal axes of the conventional cell.", "The remaining notes are on the crystal's structure and ground state.", "Without spin–orbit coupling, the gap in r²SCAN+rVV10 of a halide of Tl or Pb is typically about 10% too narrow.", "With spin–orbit coupling a gap in r²SCAN+rVV10 is usually too narrow, so it needn't be nearer the real one than the gap without."], "caution": "Some of these results are doubtful; see the notes after them.", "values": {"refractive_index_at_long_wavelengths": 2.41, "electronic_permittivity": 5.81, "refractive_index_at_589_nm": 2.6, "refractive_index_at_589_nm_by_polarisation": {"at 30° from c": 2.49, "at 51° from a": 2.62, "along b": 2.69}, "birefringence_at_long_wavelengths": 0.139, "birefringence_at_589_nm": 0.204, "abbe_number": null, "onset_of_direct_absorption_at_1_per_μm_eV": 2.76, "onset_above_band_gap_eV": 0.55, "onset_of_direct_absorption_at_10_per_μm_eV": 3.31, "direct_absorption_at_589_nm_per_μm": 0, "efficiency_of_an_ideal_solar_cell_0.5_μm_thick_by_direct_absorption_percent": 5.8}, "structure": {"cell": {"a": 13.161, "b": 4.549, "c": 9.378, "beta": 111.14}, "sites": [["Tl", "4i", 0.1867, 0, 0.6984], ["Pb", "2a", 0, 0, 0], ["Hg", "2d", 0, 0.5, 0.5], ["Br", "4i", 0.1506, 0, 0.3273], ["Br", "4i", 0.3713, 0, 0.0673]], "relaxed_in": "r²SCAN+rVV10", "starting_structure": "a calculated one from the Alexandria database"}, "ground_state": {"method": "r²SCAN+rVV10", "program": "dft", "energy_above_hull_meV_per_atom": 41, "magnetic_order": "none"}, "notes_on_the_results": {"notes": ["Every transition is moved up by 0.34 eV, which makes the least direct gap 2.70 eV, as in HSE06. The band gap in HSE06 is 2.22 eV, and without phonons nothing is absorbed between the two.", "The transition across r²SCAN+rVV10's least direct gap, at the zone-boundary point k = (0.5, 0.5, −0.5), is allowed: its Kane energy 2|p|²/m is 1.75 eV, as a mean over polarisations.", "Some polarisation reaches 1 per μm at 2.72 eV, and at 2.96 eV all of them do, a spread of 0.24 eV. The first polarisation lies along b and the last at 12° from a, 90° apart.", "Up to 10 eV, the mean ε₂, smoothed by 0.1 eV, has a peak of 9.8 at 4.7 eV.", "The mean index rises by 0.1878 from 656 to 486 nm, for an Abbe number of 8.5, which doesn't count, since the crystal absorbs at or near those wavelengths.", "Sunlight (AM1.5G) offers 10.4 mA/cm² above the band gap of 2.22 eV, of which a film 500 nm thick on a mirror, with no reflection at its front, absorbs 3.3 by direct transitions. With only the radiative loss of a perfect absorber with that gap, a film's efficiency would be 5.8%. With so indirect a gap a real film also absorbs with a phonon's help, as silicon does, and could be far more efficient.", "Spin–orbit coupling, which is left out, narrows the least direct gap by 0.22 eV, and may move the onsets by as much."]}, "run_times": {"this_property": ["HSE06 single point with band energies (8 atoms, 36 k-points, bands at 6 k-points): 17 s on 16 vCPUs (Intel Xeon).", "r²SCAN+rVV10 single point with independent-particle optics (8 atoms, 72 k-points, 36-point k-mesh for the optics, 90 bands, k·p interpolation between the k-points): 61 s on 4 vCPUs (Intel Xeon).", "r²SCAN+rVV10 single point with independent-particle optics (8 atoms, 72 k-points, 1 k-point for the optics, 17 empty bands): 40 s on 4 vCPUs (Intel Xeon).", "Together these used 11 vCPU-minutes."]}}